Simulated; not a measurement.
{"material": "amorphous TeO₂", "defect": "Cl in place of O", "method": "These results are calculated by density functional theory, in the hybrid HSE06 unless a key names another functional. The film is modelled by 6 periodic cells, with no surface, which were chosen from 8 for a low energy and a wide gap. First the learned potential PET-MAD-S 1.6 quenched them from the melt at about 50 K/ps, with springs to keep hot anions from pairing. r²SCAN then aged each by keeping whichever of over 100 local disturbances lowered it, and r²SCAN+rVV10 relaxed it to zero stress. Plain r²SCAN then relaxed its atoms once more. Each site is a random O atom of a cell. The film only relaxes about the defect, and isn't melted or annealed with it, so an impurity that was there during growth may be bonded otherwise. Our plane-wave PAW DFT code relaxed each charge at fixed volume and spin, first in r²SCAN (500 eV) from distorted starts and from the neighbouring charges' structures, and then in HSE06 (450 eV) from the best of those, at Γ. Spin–orbit coupling and zero-point motion are left out. Charged cells have Kumagai and Oba's correction, and vertical levels that of Gake et al., both in our own code, with the film's dielectric constants from perturbation theory in r²SCAN, at Γ in one to three of its cells.", "known_error": "In our tests, mostly on vacancies, H and main-group guests in oxides and nitrides, a site's thermodynamic level in HSE06 moved by 0.05 eV in VASP at the same structures (root mean square), by 0.2 in a cell four times as large, and by 0.2 with 60% more starts, which moved a mean of six sites by 0.1. Most hardly moved, and a few by 1 eV or more. Those starts moved HSE06's vertical levels by 0.4 eV, and formation energies in both HSE06 and r²SCAN by 0.2, apart from two sites in Si₃N₄. Where we compared them, HSE06's gaps of such cells lay from about 1.5 eV under measured ones (SiO₂ and AlN) to about 1 over (Nb₂O₅), so whether a level near an edge is in a real film's gap isn't settled.", "check_against_measurements": "In HSE06, eleven vertical levels in amorphous oxides were 0.9 eV from measured absorption, photoemission and detrapping energies (root mean square), which misses our bar of 0.6, though an absorption also has the attraction that these leave out. The error in a change was 1.2 eV, against 2.1 for predicting none. HSE06's thermodynamic levels in two silicate glasses failed against redox potentials in melts: under 80% of pairs were in order, and changes were worse than predicting none. A melt compensates each charge and these cells don't, and the errors follow the defect's charge, by about 1 eV for each unit.", "definitions": "A level is the Fermi level at which two relaxed charges are equal in energy, whatever barrier lies between them. A vertical level keeps the atoms of its first charge, and has no attraction between electron and hole. Each method's edges are its own highest filled and lowest empty levels of the same cell with nothing added. They can be tail states, and they and the film's own traps can lie on the miscoordinated atoms that a fast quench leaves. U is the level at which a charge gains an electron less that at which it loses one. It is given only at sites where every carrier is on or beside the defect, so its mean needn't be the difference of the mean levels. A carrier counts as spread if under about half of it lies in a sphere of 15 atoms' volume. So small a cell can't hold a shallow, hydrogen-like state. A state with no unpaired electron is spin-restricted. Each method has its own state of each charge, which is the lowest that it found, except that one with a spread carrier has to be 0.7 eV lower to count, and one with a carrier trapped elsewhere 0.5 eV. Charges that weren't tried can be lower, as the film itself can trap further carriers. A bond is any contact within 0.45 Å of the covalent radii's sum that no third atom bridges at over 80°. Formation energies have the Fermi level at the method's own valence edge, and exchange atoms with Cl₂ molecules and O₂ molecules. They leave out what the glass itself gained, where undoing the defect shows a gain. An atom's spin or share is that in its Voronoi cell.", "charges_tried": ["+1", "0", "−1"], "site": "2 of 6", "place_angstrom": [10.8, 4.76, 4.4], "bonds_of_the_O_that_was_there_in_r2scan": "Te at 1.88, Te at 2.11 Å", "the_host_cells_atoms_by_number_of_bonds_in_r2scan": {"O": {"1": 3, "2": 61, "3": 4}, "Te": {"3": 4, "4": 23, "5": 7}}, "structure_before_relaxing_made_from_the_r2scan_host": {"lattice_angstrom": [[11.875, -0.274, -0.096], [-0.276, 11.321, -0.369], [-0.094, -0.368, 12.148]], "positions_angstrom": {"O1": [9.17, 8.44, 3.34], "O2": [7.98, 9.29, 10.76], "O3": [1.72, 1.35, 4.71], "O4": [10.44, 8.82, 9.7], "O5": [8.08, 7.05, 5.63], "O6": [1.74, 7.91, 6.35], "O7": [5.51, 1.97, 8.51], "O8": [10.52, 5.66, -0.03], "O9": [5.07, 6.72, 0.19], "O10": [6.28, 2.93, 11.0], "O11": [9.37, 10.06, 1.0], "O12": [4.17, 10.46, 2.33], "O13": [7.7, 7.61, 0.22], "O14": [1.58, 10.62, 2.7], "O15": [9.9, 0.14, 11.17], "O16": [0.99, 3.22, 6.39], "O17": [2.23, 3.52, 2.5], "O18": [8.88, -0.44, 8.78], "O19": [7.36, 4.9, 0.74], "O20": [0.76, 5.77, 2.8], "O21": [0.25, 9.66, 0.37], "O22": [8.53, 2.53, 0.25], "O23": [11.3, 3.49, 1.81], "O24": [9.16, 2.51, 4.29], "O25": [6.37, 0.88, 1.3], "O26": [0.35, 1.1, 0.58], "O27": [8.55, 2.21, 9.59], "O28": [0.3, 5.45, 7.47], "O29": [3.61, 11.14, 4.86], "O30": [8.28, 4.85, 3.25], "O31": [1.96, 0.86, 10.49], "O32": [6.3, 7.31, 8.41], "O33": [2.4, 10.84, -0.3], "O34": [9.06, -0.07, 3.71], "O35": [6.24, 4.85, 7.01], "O36": [5.52, 9.55, 0.29], "O37": [9.56, 2.47, 6.93], "O38": [11.2, 7.95, 7.11], "O39": [9.17, 9.71, 5.78], "O40": [3.91, 3.78, 5.82], "O41": [6.52, 9.47, 6.56], "O42": [0.54, 4.77, 10.27], "O43": [11.07, 10.39, 7.67], "O44": [6.29, 0.84, 3.87], "O45": [3.74, 2.68, 10.6], "O46": [1.04, 10.4, 5.82], "O47": [3.45, 1.93, 0.84], "O48": [1.85, 7.15, 0.04], "O49": [6.03, 10.06, 9.38], "O50": [10.93, 2.6, 11.46], "O51": [3.94, 6.44, 6.24], "O52": [4.9, 3.08, 2.72], "O53": [6.54, 3.3, 4.79], "O54": [8.67, 6.76, 9.83], "O55": [5.05, 7.75, 4.2], "O56": [4.21, 10.77, 7.48], "O57": [4.13, 5.55, 2.65], "O58": [2.5, 7.72, 3.89], "O59": [6.91, 4.81, 9.49], "O60": [3.84, 7.98, 10.49], "O61": [1.45, 7.14, 9.38], "O62": [10.05, 4.32, 8.85], "O63": [6.67, 6.88, 2.59], "O64": [2.94, 1.52, 7.27], "O65": [0.37, 8.28, 2.51], "O66": [1.61, 5.4, 5.06], "O67": [11.09, 0.78, 5.24], "Te68": [2.08, 4.7, 6.76], "Te69": [0.09, 4.82, 0.13], "Te70": [6.03, 10.66, 1.96], "Te71": [0.67, 7.16, 4.13], "Te72": [8.23, 6.32, 1.64], "Te73": [4.78, 7.26, 2.29], "Te74": [3.58, 8.12, 5.48], "Te75": [1.05, 1.15, 6.46], "Te76": [11.56, 5.77, 9.03], "Te77": [0.85, 9.36, 7.4], "Te78": [3.68, 0.81, 11.28], "Te79": [3.72, 3.85, 1.44], "Te80": [10.1, 9.98, 2.67], "Te81": [9.26, 0.92, 5.47], "Te82": [10.19, 2.45, 8.7], "Te83": [7.76, 8.7, 4.92], "Te84": [10.34, 1.6, 0.57], "Te85": [5.13, 3.48, 9.51], "Te86": [4.66, 0.97, 6.77], "Te87": [5.34, 4.9, 5.34], "Te88": [9.64, 9.16, 7.8], "Te89": [7.59, 5.99, 8.17], "Te90": [9.02, 4.38, 4.88], "Te91": [9.47, 8.36, -1.06], "Te92": [6.72, 2.46, 2.99], "Te93": [8.04, -0.22, 10.44], "Te94": [0.83, -0.55, 11.47], "Te95": [0.47, 3.98, 3.51], "Te96": [8.08, 3.63, 11.23], "Te97": [1.73, 9.13, 1.4], "Te98": [5.32, 9.12, 7.94], "Te99": [5.81, 7.73, 11.31], "Te100": [2.72, 6.45, 10.64], "Te101": [3.21, 0.54, 3.6], "Cl102": [10.8, 4.76, 4.4]}}, "gap_in_hse06_ev": 3.9, "gap_in_r2scan_ev": 3.06, "levels": [{"charges": "+1/0", "above_valence_edge_in_hse06_ev": 2.76, "below_conduction_edge_in_hse06_ev": 1.13, "above_valence_edge_in_r2scan_ev": 2.27, "notes_on_hse06": ["Here the spin changes on the atoms beside the Cl, and hardly on the Cl itself."]}, {"charges": "0/−1", "above_valence_edge_in_hse06_ev": 1.62, "below_conduction_edge_in_hse06_ev": 2.28, "above_valence_edge_in_r2scan_ev": 1.2, "notes_on_hse06": ["Here the spin changes on the atoms beside the Cl, and hardly on the Cl itself."]}, {"charges": "+1/−1", "above_valence_edge_in_hse06_ev": 2.19, "below_conduction_edge_in_hse06_ev": 1.7, "above_valence_edge_in_r2scan_ev": 1.73}], "vertical_levels": [{"from_charge": "0", "to_charge": "+1", "above_valence_edge_in_hse06_ev": 0.04, "below_conduction_edge_in_hse06_ev": 3.85}, {"from_charge": "0", "to_charge": "−1", "above_valence_edge_in_hse06_ev": 2.49, "below_conduction_edge_in_hse06_ev": 1.4}, {"from_charge": "−1", "to_charge": "0", "above_valence_edge_in_hse06_ev": 0.81, "below_conduction_edge_in_hse06_ev": 3.09}], "u_by_charge_in_hse06_ev": {"0": -1.14}, "states_in_hse06": [{"charge": "+1", "unpaired_electrons": 0, "lowest_of_the_charges_tried_at_fermi_levels": "below 2.19 eV", "formation_energy_in_hse06_ev": -0.42, "formation_energy_in_r2scan_ev": 0.02, "correction_included_in_hse06_ev": 0.12, "bonds_of_the_added_Cl": "Te at 2.54, Te at 2.75, Te at 2.85 Å", "unpaired_electrons_tried_in_either_method": [0], "starts": {"HSE06": 1, "r²SCAN": 8}, "largest_force_ev_per_angstrom": 0.034, "relaxed_positions_of_atoms_that_moved_over_0.15_angstrom": {"O5": [7.89, 7.05, 5.64], "O6": [1.86, 8.04, 6.34], "O23": [11.44, 3.43, 1.89], "O37": [9.4, 2.46, 6.92], "O40": [3.83, 3.97, 5.85], "O51": [4.05, 6.63, 6.3], "O52": [5.0, 3.01, 2.54], "O53": [6.61, 3.24, 4.58], "O66": [1.72, 5.55, 5.15], "Te74": [3.63, 8.3, 5.42], "Te87": [5.16, 5.22, 5.47], "Te90": [8.32, 4.14, 4.91], "Te92": [6.77, 2.29, 2.75], "Te95": [0.7, 3.96, 3.46], "Cl102": [10.7, 5.0, 4.9]}}, {"charge": "0", "unpaired_electrons": 1, "carriers": "on or beside the defect", "formation_energy_in_hse06_ev": 2.34, "formation_energy_in_r2scan_ev": 2.29, "bonds_of_the_added_Cl": "Te at 2.55, Te at 2.61 Å", "atoms_with_most_spin": [{"atom": "Te90", "spin": 0.62, "from_the_added_atom_angstrom": 2.5, "bonds": "O at 1.85, O at 2.02, Cl at 2.55 Å"}, {"atom": "O30", "spin": 0.13, "from_the_added_atom_angstrom": 3.1, "bonds": "Te at 1.85, Te at 2.25 Å"}], "unpaired_electrons_tried_in_either_method": [1], "starts": {"HSE06": 1, "r²SCAN": 9}, "largest_force_ev_per_angstrom": 0.034, "relaxed_positions_of_atoms_that_moved_over_0.15_angstrom": {"O1": [9.12, 8.32, 3.57], "O5": [7.72, 7.2, 5.6], "O6": [1.69, 8.02, 6.13], "O9": [5.06, 6.57, 0.11], "O11": [9.33, 9.65, 1.12], "O13": [7.78, 7.37, -0.04], "O15": [9.88, 0.07, 11.32], "O16": [1.12, 3.28, 6.48], "O17": [2.44, 3.86, 1.71], "O19": [7.43, 4.83, 0.91], "O20": [0.96, 5.78, 2.74], "O23": [11.66, 3.37, 1.71], "O24": [8.72, 2.3, 4.21], "O25": [6.58, 0.59, 0.93], "O28": [0.28, 5.56, 7.34], "O30": [8.17, 5.31, 3.58], "O32": [6.43, 7.45, 8.42], "O34": [9.04, -0.31, 3.77], "O35": [6.1, 4.94, 7.18], "O36": [5.52, 9.21, 0.46], "O37": [9.31, 2.42, 6.94], "O40": [3.84, 3.89, 5.93], "O42": [0.48, 4.78, 10.11], "O44": [6.41, 0.86, 3.73], "O46": [0.91, 10.48, 5.73], "O47": [3.77, 1.83, 0.85], "O51": [4.03, 6.59, 6.24], "O52": [4.86, 2.94, 2.95], "O53": [6.37, 3.23, 5.11], "O54": [8.8, 6.82, 9.67], "O57": [4.45, 5.45, 2.61], "O59": [6.86, 4.95, 9.63], "O62": [10.01, 4.39, 8.69], "O63": [6.68, 7.19, 2.36], "O66": [1.81, 5.47, 5.06], "O67": [10.99, 0.94, 5.17], "Te69": [0.14, 4.82, -0.02], "Te71": [0.8, 7.06, 4.21], "Te74": [3.66, 8.2, 5.37], "Te79": [4.29, 3.72, 1.37], "Te80": [10.07, 9.8, 2.76], "Te83": [7.63, 8.98, 4.92], "Te90": [9.13, 5.86, 5.06], "Te92": [6.94, 2.63, 3.41], "Te95": [1.09, 3.92, 3.14], "Cl102": [10.88, 4.08, 4.55]}}, {"charge": "−1", "unpaired_electrons": 0, "carriers": "on or beside the defect", "lowest_of_the_charges_tried_at_fermi_levels": "above 2.19 eV", "formation_energy_in_hse06_ev": 3.96, "formation_energy_in_r2scan_ev": 3.49, "correction_included_in_hse06_ev": 0.0, "bonds_of_the_added_Cl": "Te at 2.52, Te at 2.59 Å", "unpaired_electrons_tried_in_either_method": [0, 2], "starts": {"HSE06": 1, "r²SCAN": 17}, "largest_force_ev_per_angstrom": 0.033, "relaxed_positions_of_atoms_that_moved_over_0.15_angstrom": {"O1": [8.97, 8.45, 3.37], "O5": [7.7, 7.18, 5.51], "O6": [1.73, 8.04, 6.22], "O9": [5.09, 6.58, 0.11], "O11": [9.4, 9.91, 1.02], "O13": [7.75, 7.44, 0.0], "O16": [1.14, 3.29, 6.49], "O17": [2.43, 3.97, 1.72], "O19": [7.42, 4.85, 0.88], "O23": [11.67, 3.35, 1.69], "O24": [8.65, 2.33, 4.3], "O25": [6.49, 0.64, 0.94], "O28": [0.25, 5.55, 7.34], "O30": [8.11, 5.25, 3.45], "O32": [6.43, 7.45, 8.42], "O35": [6.05, 4.96, 7.19], "O36": [5.53, 9.22, 0.48], "O37": [9.29, 2.39, 6.97], "O40": [3.82, 3.95, 5.9], "O42": [0.48, 4.76, 10.1], "O47": [3.67, 1.86, 0.86], "O51": [4.02, 6.61, 6.23], "O52": [4.82, 2.94, 2.94], "O53": [6.3, 3.24, 5.12], "O54": [8.77, 6.81, 9.69], "O55": [5.05, 7.85, 4.07], "O57": [4.47, 5.46, 2.62], "O59": [6.86, 4.94, 9.6], "O62": [9.99, 4.37, 8.72], "O63": [6.67, 7.2, 2.37], "O66": [1.75, 5.5, 5.06], "O67": [10.97, 0.9, 5.23], "Te69": [0.15, 4.79, -0.03], "Te74": [3.63, 8.22, 5.37], "Te79": [4.26, 3.74, 1.38], "Te83": [7.62, 8.96, 4.87], "Te90": [9.16, 5.81, 4.98], "Te92": [6.91, 2.64, 3.43], "Te95": [1.05, 3.94, 3.16], "Cl102": [10.89, 3.93, 4.52]}}]}